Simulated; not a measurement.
{"formula": "CsLuAgSe3", "space_group": "Cmcm", "property": "band gap", "method": {"name": "HSE06, without phonons or spin–orbit coupling", "program": "dft", "known_error": "In our tests HSE06 closed several narrow gaps, of up to 0.3 eV, and an optical one of 0.75 eV. A zero can also be false where the real crystal has a lower symmetry."}, "notes": ["The calculation keeps the crystal's symmetry, so it could miss a gap that needs orbitals or charges to order, or atoms to pair."], "structure": {"cell": {"a": 4.021, "b": 16.068, "c": 10.677}, "sites": [["Cs", "4c", 0, 0.2523, 0.25], ["Ag", "4c", 0, 0.5416, 0.25], ["Lu", "4a", 0, 0, 0], ["Se", "4c", 0, 0.9381, 0.25], ["Se", "8f", 0, 0.3804, 0.5397]], "relaxed_in": "r²SCAN+rVV10", "starting_structure": "a calculated one from the Open Quantum Materials Database"}, "values": {"band_gap_eV": 0.0}, "ground_state": {"method": "r²SCAN+rVV10", "program": "dft", "energy_above_hull_meV_per_atom": 73, "band_gap_eV": 0.0, "magnetic_order": "none"}, "run_times": {"this_property": ["HSE06 single point with band energies (12 atoms, 81 k-points, bands at 10 k-points): 85 s on 16 vCPUs (Intel Xeon).", "HSE06 single point (12 atoms, 81 k-points): 81 s on 16 vCPUs (Intel Xeon).", "Together these used 44 vCPU-minutes."]}}